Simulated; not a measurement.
{"formula": "CaMgPt2P2", "space_group": "Pmc2_1", "property": "optical response and colour of a metal", "method": {"name": "r²SCAN", "program": "dft", "known_error": "In our tests on 21 metals, its reflectance near 633 nm missed the measured one by 4 percentage points in the median, but by 19 to 28 in copper, TiN and AuAl₂, and in an earlier test by 38 in VN."}, "notes": ["The spectrum is that of independent particles, without local fields or spin–orbit coupling. The free electrons' damping isn't calculated, but taken as 0.1 eV. The transitions between bands are smeared by 0.1 eV, and their lifetimes, which would smooth peaks and dips, are left out.", "A reflectance is a flat surface's at normal incidence, and the colour is that of its mirror reflection in daylight. They and ε are means over polarisations. The film is free-standing and has that mean ε, and the sunlight is AM1.5G. The sphere is far smaller than the wavelength, and a value for a range is a mean over photon energy.", "The lowest plasmon is taken as the first energy at which ε₁ rises through zero with an ε₂ under 2, or under 5 if that zero is sharp. The strongest peak of energy loss can lie far higher. Over 8 eV ε₁ often grazes zero, so the plasmon can be many eV wide, and another zero could have counted. Its energy hasn't been tested against measurement."], "structure": {"cell": {"a": 4.146, "b": 8.279, "c": 6.394}, "sites": [["Ca", "2a", 0, 0.1363, 0], ["Mg", "2a", 0, 0.413, 0.4386], ["Pt", "2b", 0.5, 0.1779, 0.3662], ["Pt", "2b", 0.5, 0.3428, 0.7443], ["P", "2b", 0.5, 0.0672, 0.6941], ["P", "2b", 0.5, 0.3911, 0.1158]], "relaxed_in": "r²SCAN", "starting_structure": "a calculated one, made by putting other elements into a structure from the Materials Project or the Crystallography Open Database and relaxing it with the learned potential PET-OMat"}, "values": {"unscreened_plasma_energy_of_free_electrons_eV": 1.88, "least_unscreened_plasma_energy_over_polarisations_eV": 1.36, "polarisation_of_plasmon_and_onset": "along a", "lowest_plasmon_eV": 14.9, "interband_onset_eV": 0.38, "reflectance_percent": {"450 nm": 43, "550 nm": 44, "633 nm": 44, "650 nm": 45}, "permittivity_at_633_nm": {"ε1": 13, "ε2": 20}, "interband_ε2": {"0.5 eV": 2.9, "0.75 eV": 3.0, "1 eV": 6.1, "1.25 eV": 7.0, "1.5 eV": 8.2, "2 eV": 20, "3 eV": 15, "5 eV": 7.4}, "colour_CIELAB": {"L*": 72, "a*": 0, "b*": 1, "C*": 1}, "sunlight_absorbed_by_an_opaque_piece_percent": 59, "daylight_through_a_10_nm_film_percent": 25, "width_of_hyperbolic_range_eV": 0.28, "absorption_of_a_small_sphere_in_water_um2_per_um3": {"400 to 700 nm": 9.4, "700 to 1350 nm": 2.7}, "mean_interband_ε2_from_800_to_2500_nm": 5.5}, "ground_state": {"method": "r²SCAN", "program": "dft", "energy_above_hull_meV_per_atom": 2, "magnetic_order": "none"}, "notes_on_the_results": {"notes": ["The free electrons' plasma energy is 1.88 eV (2.5 along a, 1.5 along b and 1.4 along c). The plasmon is given for light polarised along a, where the crystal conducts best. That polarisation's ε₁ first rises through zero at 0.83 eV, but with an ε₂ of 3.2 that is too damped to count as a plasmon. With such a loss a zero counts only if its width is under a fifth of its energy, and this one's width is 0.27 eV, which depends on the assumed damping. The lowest zero that is sharp, or has little loss, is the plasmon at 14.90 eV.", "Up to 8 eV, the mean ε₂ of the transitions between bands has a local peak of 20 at 2.0 eV. For light polarised along a, the ε₂ of the transitions between bands first reaches 1 at 0.38 eV. A clear window, in which it stays under 1 just above the plasmon, is looked for only where the plasmon lies under 5 eV.", "At 633 nm, by axis, ε is 7.6 + 3.2i along a, 14 + 23i along b and 17 + 35i along c. Depending on the polarisation, it reflects 24% along a, 51% along b and 58% along c, a contrast of 34 points.", "Between 0.5 and 5 eV, a small sphere of it in water absorbs with its most prominent peak at 0.75 eV, where its cross-section for each volume is 6.1 μm² per μm³ and ε is −2.0 + 4.1i for the polarisation that absorbs most. By 5 eV that cross-section has risen further, to 54. The sphere's plasmon needs ε₁ near −3.5 and a small ε₂.", "From 0.33 eV to 0.61 eV the crystal is hyperbolic: ε₁ is negative for one polarisation and positive for another, and in both larger in size than ε₂. The loss matters least at 0.44 eV, where ε is −20 + 8.6i along a, 2.2 + 9.6i along b and 13 + 5.5i along c. Its lower end is set by the positive ε₁, and just beyond it ε is 7.7 + 8.1i along c. Its upper end is set by the negative ε₁, and just beyond it ε is −5.8 + 5.9i along a."]}, "run_times": {"this_property": ["r²SCAN single point with independent-particle optics (12 atoms, 280 k-points, 140-point k-mesh for the optics, 162 bands, k·p interpolation between the k-points): 2.2 min on 4 vCPUs (AMD EPYC)."]}}